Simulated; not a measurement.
{"formula": "TiNbB3", "space_group": "Cmcm", "property": "relaxed structure and formation energy", "method": {"name": "r²SCAN", "program": "dft", "known_error": "On alloys and other crystals with few anions or none in our tests, it missed measured formation enthalpies by 0.05 eV per atom and volumes by 1.5% on average. Its competing phases and elements may have used any of our builds. Put on one zero, their energies agreed within 0.13 meV per atom in nine of ten, but about one magnetic run in fifty ended in another state."}, "notes": ["A learned potential took the relaxation's first steps, and DFT finished it. No distortion of lower symmetry was looked for, except any that an order of spins or orbitals brings, so the crystal may be unstable against one.", "The hull is built from a list of measured and predicted phases of these elements, in the same method. Most of those were relaxed by a learned potential and then loosely by DFT, which in a few left the potential's cell as it was.", "In our tests the cohesive energies of 22 transition metals missed by 0.4 eV per atom on average, and a compound carries its elements' errors in proportion.", "The states at the Fermi level are averaged over about 0.1 eV.", "A label such as B1 counts that element's sites, in the structure's order.", "The formation energy is relative to ω-Ti (lower in r²SCAN than its usual form), bcc Nb and α-rhombohedral B.", "Our list of phases has no other structure of this formula, so none was compared."], "structure": {"cell": {"a": 3.264, "b": 19.256, "c": 3.085}, "sites": [["Ti", "4c", 0, 0.0678, 0.25], ["Nb", "4c", 0, 0.7975, 0.25], ["B", "4c", 0, 0.387, 0.25], ["B", "4c", 0, 0.4774, 0.25], ["B", "4c", 0, 0.6616, 0.25]], "relaxed_in": "r²SCAN", "before_relaxation": {"source": "a calculated one, made by putting other elements into a structure from the Materials Project or the Crystallography Open Database and relaxing it with the learned potential PET-OMat", "space_group": "Cmcm", "cell": {"a": 3.275, "b": 19.325, "c": 3.096}, "sites": [["Ti", "4c", 0, 0.0675, 0.25], ["Nb", "4c", 0, 0.7979, 0.25], ["B", "4c", 0, 0.3871, 0.25], ["B", "4c", 0, 0.4775, 0.25], ["B", "4c", 0, 0.6609, 0.25]]}}, "values": {"formation_energy_eV_per_atom": -0.991, "energy_above_hull_meV_per_atom": 19, "cohesive_energy_eV_per_atom": 6.93, "band_gap_eV": 0.0, "states_at_fermi_level_per_eV_per_atom": 0.15, "unenhanced_sommerfeld_coefficient_mJ_per_K2_per_mol_of_atoms": 0.35, "density_g_per_cm3": 5.93, "volume_Å3_per_atom": 9.7, "magnetic_order": "none", "dimensions_of_bonding": 3, "is_polar": false, "nearest_neighbours_Å": {"B–B": 1.74, "Nb–B": 2.37, "Ti–B": 2.39}, "neighbours": {"Ti": "12 B (2 at 2.39, 8 at 2.41 and 2 at 2.43 Å), 2 Nb at 3.02 Å and 6 Ti (2 at 3.03, 2 at 3.09 and 2 at 3.26 Å)", "Nb": "7 B (2 at 2.37, 4 at 2.38 and 1 at 2.62 Å), 8 Nb (4 at 2.90, 2 at 3.09 and 2 at 3.26 Å) and 2 Ti at 3.02 Å", "B1": "3 B (1 at 1.74 and 2 at 1.80 Å), 2 Nb at 2.37 Å and 4 Ti at 2.41 Å", "B2": "3 B (1 at 1.74 and 2 at 1.77 Å) and 6 Ti (2 at 2.39 and 4 at 2.41 Å)", "B3": "2 B at 1.80 Å (117° apart), 5 Nb (4 at 2.38 and 1 at 2.62 Å) and 2 Ti at 2.43 Å"}, "lowest_mixture_of_other_formulas": [{"formula": "TiB2", "space_group": "P6/mmm", "share_of_atoms": 0.6, "formation_energy_eV_per_atom": -1.115, "structure_is_from": "the Materials Project"}, {"formula": "NbB", "space_group": "Cmcm", "share_of_atoms": 0.4, "formation_energy_eV_per_atom": -0.851, "structure_is_from": "the Materials Project"}], "energy_above_that_mixture_meV_per_atom": 19}, "notes_on_the_results": {"notes": ["The relaxed crystal is itself among the listed phases, one from Alexandria.", "No lower state came from starting with parallel spins.", "Its electrons could fill whole bands, but these overlap the next by at least 1.72 eV."]}, "run_times": {"relaxation_and_ground_state": ["The learned potential PET-MAD, first guess at the structure, which DFT may not use (10 atoms): 18 s on 4 vCPUs (Intel Xeon).", "r²SCAN single point, 5 runs (10 atoms): from 7 s (96 k-points, spin-polarised) to 16 s (336 k-points, spin-polarised, light settings) on 4 vCPUs, summing to 46 s.", "r²SCAN relaxation, 2 runs (10 atoms): 17 s (384 k-points, 6 steps) and 37 s (900 k-points, 5 steps) on 4 vCPUs (Intel Xeon 6975P-C).", "r²SCAN single point with band energies (10 atoms, 528 k-points, bands at 387 k-points): 8 s on 16 vCPUs (Intel Xeon).", "Together these used 10 vCPU-minutes."]}}